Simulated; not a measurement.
{"formula": "In2W3O12", "space_group": "Pbcn", "property": "relaxed structure and formation energy", "method": {"name": "r²SCAN", "program": "our DFT code", "known_error": "On oxides and halides in our tests, it missed measured formation enthalpies by 0.07 eV per atom and volumes by 1% on average. Its competing phases and elements may have used one too. Put on one zero, their energies agreed within 0.13 meV per atom in nine of ten, but about one magnetic run in fifty ended in another state."}, "notes": ["A learned potential took the relaxation's first steps, and DFT finished it. No distortion of lower symmetry was looked for, except any that an order of spins or orbitals brings, so the crystal may be unstable against one.", "The values with spin–orbit coupling rest on a further run, with no atom moved. All the others leave it out. In our tests on six compounds, our DFT code and VASP differed by 0.01 eV per atom on average in the coupling's effect on the formation energy.", "The hull is built from a list of measured and predicted phases of these elements, in the same method. Most of those were relaxed by a learned potential and then loosely by DFT, which in a few left the potential's cell as it was.", "In our tests the cohesive energies of 22 transition metals missed by 0.4 eV per atom on average, and a compound carries its elements' errors in proportion.", "A label such as W1 counts that element's sites, in the structure's order.", "The formation energy is relative to tetragonal In, bcc W and O₂ molecules.", "Our list of phases has no other structure of this formula, so none was compared.", "In a wide-gap oxide of Ti, V, Nb, Ta, Mo or W, the gap in r²SCAN is typically 0 to 15% below the measured edge of absorption, by our tests."], "structure": {"cell": {"a": 13.412, "b": 9.7, "c": 9.796}, "sites": [["In", "8d", 0.1191, 0.2508, 0.0362], ["W", "4c", 0, 0.5243, 0.25], ["W", "8d", 0.1453, 0.1012, 0.3791], ["O", "8d", 0.0282, 0.175, 0.4184], ["O", "8d", 0.0574, 0.3718, 0.876], ["O", "8d", 0.0924, 0.4181, 0.1742], ["O", "8d", 0.1402, 0.0798, 0.9039], ["O", "8d", 0.1736, 0.1334, 0.2049], ["O", "8d", 0.2372, 0.1749, 0.4866]], "relaxed_in": "r²SCAN", "before_relaxation": {"source": "a calculated one from the Materials Project", "space_group": "Pbcn", "cell": {"a": 13.707, "b": 9.868, "c": 9.955}, "sites": [["In", "8d", 0.1198, 0.2504, 0.0362], ["W", "4c", 0, 0.5289, 0.25], ["W", "8d", 0.1447, 0.1041, 0.3849], ["O", "8d", 0.0266, 0.1733, 0.4263], ["O", "8d", 0.0643, 0.3665, 0.87], ["O", "8d", 0.0881, 0.4221, 0.1651], ["O", "8d", 0.1438, 0.078, 0.9079], ["O", "8d", 0.1708, 0.1394, 0.2098], ["O", "8d", 0.2357, 0.1802, 0.4932]]}}, "values": {"formation_energy_eV_per_atom": -2.169, "energy_above_hull_meV_per_atom": 9, "cohesive_energy_eV_per_atom": 5.86, "band_gap_eV": 5.07, "gap_is_direct": false, "least_direct_gap_eV": 5.1, "density_g_per_cm3": 5.07, "volume_Å3_per_atom": 18.74, "magnetic_order": "none", "formation_energy_with_spin_orbit_eV_per_atom": -2.159, "band_gap_with_spin_orbit_eV": 5.04, "least_direct_gap_with_spin_orbit_eV": 5.06, "dimensions_of_bonding": 3, "is_polar": false, "nearest_neighbours_Å": {"W–O": 1.77, "In–O": 2.11}, "neighbours": {"In": "6 O at 2.11 to 2.15 Å [InO₆ octahedron]", "W1 and W2": "4 O at 1.77 to 1.78 Å [WO₄ tetrahedron]", "O1, O2, O3, O4, O5 and O6": "1 W at 1.77 to 1.78 Å and 1 In at 2.11 to 2.15 Å (W–O–In 140 to 176°)"}, "shortest_distances_of_other_pairs_Å": {"In–W": 3.68}, "lowest_mixture_of_other_formulas": [{"formula": "In2WO6", "space_group": "Pbcn", "share_of_atoms": 0.529, "formation_energy_eV_per_atom": -2.057, "structure_is_by_analogy": true}, {"formula": "WO3", "space_group": "Pbcn", "share_of_atoms": 0.471, "formation_energy_eV_per_atom": -2.313, "structure_is_from": "the Materials Project"}], "energy_above_that_mixture_meV_per_atom": 9}, "measured": ["Measured: volume 18.38 Å³/atom (diffraction)."], "notes_on_the_results": {"notes": ["Through its 6 O, In shares corners with 6 W. Through its 4 O, each W shares corners with 4 In.", "The relaxed crystal is itself among the listed phases, one from the Materials Project, and the Materials Project or the COD lists a sample in its space group.", "No moments survive from a start with parallel spins.", "The band gap is indirect, from Γ to a point near k = (0, 0.42, 0). At their nearest, the two edges' k-points lie 0.27 Å⁻¹ apart. The least direct gap lies at Γ. Here k is in the reciprocal axes of the conventional cell."]}, "run_times": {"relaxation_and_ground_state": ["The learned potential PET-MAD, first guess at the structure, which DFT may not use (68 atoms): 23 s on 4 vCPUs (AMD EPYC).", "Our DFT code, r²SCAN single point, 2 runs (68 atoms): 27 s (8 k-points, spin-polarised) and 27 s (36 k-points) on 16 vCPUs (AMD EPYC).", "Our DFT code, r²SCAN single point (68 atoms, 4 k-points): 34 s on 4 vCPUs (AMD EPYC).", "Our DFT code, r²SCAN relaxation (68 atoms, 8 k-points, 5 steps): 43 s on 16 vCPUs (AMD EPYC).", "Our DFT code, r²SCAN single point with band energies, 2 runs (68 atoms, 8 k-points): 34 s (bands at 19 k-points) and 72 s (bands at 53 k-points) on 16 vCPUs (AMD EPYC).", "Our DFT code, r²SCAN+SOC single point with band energies (68 atoms, 4 k-points, bands at 13 k-points): 81 s on 16 vCPUs (AMD EPYC).", "Together these used 80 vCPU-minutes."]}}